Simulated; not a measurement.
{"formula": "GeOSe", "space_group": "P2_1/c", "property": "band gap under pressure", "method": {"name": "r²SCAN+rVV10, from cells of slightly less and more volume with the shape and atoms relaxed, at 0 K", "program": "dft", "known_error": "In our tests of r²SCAN on nine mostly stiff crystals without moments, the gap's dE/d ln V was on average 1.0 eV from the measured one and its dE/dP 7 meV per GPa, though a soft crystal's error per GPa can be many times that."}, "notes": ["Its molecules, chains or layers are only weakly bound to one another, so the modulus, and any slope per GPa, is rough.", "The remaining notes are on the crystal's structure and ground state.", "The gap in r²SCAN+rVV10 is typically 20 to 30% too narrow, by our tests."], "caution": "Some of these results are doubtful; see the notes after them.", "values": {"gap_slope_with_pressure_meV_per_GPa": -205, "gap_slope_with_log_volume_eV": 2.87, "least_direct_gap_slope_with_log_volume_eV": 3.47, "hydrostatic_bulk_modulus_GPa": 14.0}, "structure": {"cell": {"a": 7.52, "b": 4.986, "c": 7.128, "beta": 102.85}, "sites": [["Ge", "4e", 0.139, 0.1841, 0.2831], ["O", "4e", 0.0664, 0.6471, 0.7185], ["Se", "4e", 0.3357, 0.1806, 0.5893]], "relaxed_in": "r²SCAN+rVV10", "starting_structure": "a calculated one from the Alexandria database"}, "ground_state": {"method": "r²SCAN+rVV10", "program": "dft", "energy_above_hull_meV_per_atom": 104, "band_gap_eV": 2.31, "magnetic_order": "none"}, "notes_on_the_results": {"notes": ["With 2% less and more volume (steps of 0.02 in ln V), and the shape and atoms relaxed, the pressure changes by +0.26 and −0.30 GPa, which is a bulk modulus of 14.0 GPa. Each 1% of volume changes a by 0.82%, b by 0.20% and c by −0.06%, and the angles too.", "The r²SCAN+rVV10 gap changes by −55 meV when squeezed and by +59 meV when stretched, so dE/d ln V is 2.87 eV and dE/dP is −205.2 meV per GPa.", "The least direct gap changes by −68 meV when squeezed and by +71 meV when stretched, so its dE/d ln V is 3.47 eV and its dE/dP is −248.4 meV per GPa.", "Its elastic constants give a hydrostatic bulk modulus of 14.9 GPa instead, so the modulus and any slopes are rough.", "The remaining notes are on the crystal's structure and ground state.", "The crystal's relaxation moved far from the starting structure."]}, "run_times": {"this_property": ["r²SCAN+rVV10 relaxation in a fixed cell, 9 runs (12 atoms, 150 k-points): from 12 s (1 step) to 31 s (6 steps) on 16 vCPUs (AMD EPYC), summing to 3.2 min.", "r²SCAN+rVV10 single point with band energies, 3 runs (12 atoms, 36 k-points): from 8 s (bands at 51 k-points) to 8 s (bands at 48 k-points) on 16 vCPUs (AMD EPYC), summing to 24 s.", "Together these used 57 vCPU-minutes."]}}